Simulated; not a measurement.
{"formula": "Ba2CaAl2As4", "space_group": "C2/m", "property": "point defect", "of": {"defect": "Al on Ca's site"}, "method": {"name": "r²SCAN+rVV10 supercell at one k-point, searched from several starting structures in PBEsol, corrected for its size, and set against HSE06's band edges", "program": "VASP 6.6.1, with our DFT code for the band edges and the permittivity, and pydefect 0.10.1 for the correction"}, "notes": ["Charges from +1 to −1 were calculated, in a supercell of 54 atoms whose images lie 11.0 Å apart. There, at one mean-value k-point, away from Γ, VASP relaxed twelve defect structures with PBEsol, and then, with r²SCAN+rVV10, the best at each charge that the defect held. A relaxation stops, often at its first step in the second functional, once it is predicted to gain under 4 meV more in the first or 8 meV in the second, and that gain is counted. One that runs out of steps may have up to 50 meV left. The size correction (after Kumagai and Oba) uses a static permittivity of 15.1 to 17.9 by axis.", "Only the nearest neighbours are listed, so longer bonds may be left out."], "caution": "Some of these results are doubtful; see the notes after them.", "structure": {"cell": {"a": 15.914, "b": 4.129, "c": 7.767, "beta": 109.65}, "sites": [["Ba", "4i", 0.1235, 0, 0.5445], ["Ca", "2a", 0, 0, 0], ["Al", "4i", 0.3296, 0, 0.0231], ["As", "4i", 0.2106, 0, 0.181], ["As", "4i", 0.475, 0, 0.2502]], "relaxed_in": "r²SCAN+rVV10", "starting_structure": "a calculated one from the Alexandria database"}, "values": {"host_band_gap_eV": 0.84, "stable_charges": [1, 0], "transition_levels": [{"charges": "+1/0", "above_valence_band_eV": 0.82, "below_conduction_band_eV": 0.02, "kind": "shallow donor"}], "formation_energy_with_fermi_level_at_valence_band_top_eV": {"+1": 0.42, "0": 1.24}, "formation_energy_with_fermi_level_in_mid_gap_eV": 0.84, "growth_for_these_energies": {"favours_the_defect": "most", "chemical_potentials_from_elements_at_0_K_eV": {"Al": 0.0, "Ca": -1.72}, "in_equilibrium_with": ["elemental Al", "solid Ba₃Al₂As₄ from the Materials Project", "solid Ca₃Al₂As₄ (structure by analogy)", "solid Ba₃Al₃As₅ from the Materials Project"]}, "opposite_growth": {"chemical_potentials_from_elements_at_0_K_eV": {"Al": -1.09, "Ca": -2.23}, "in_equilibrium_with": ["solid Ca₃Al₂As₄ (structure by analogy)", "solid Ca₃AlAs₃ from the Materials Project", "solid Ca₅Al₂As₆ (structure by analogy)"], "adds_to_formation_energy_eV": 0.59}}, "ground_state": {"method": "r²SCAN+rVV10", "program": "our DFT code", "energy_above_hull_meV_per_atom": 5, "magnetic_order": "none"}, "notes_on_the_results": {"notes": ["Aligned by the mean electrostatic potential, HSE06's valence-band top lies 0.21 eV below r²SCAN+rVV10's, and its conduction-band bottom 0.09 eV above r²SCAN+rVV10's, whose gap is 0.53 eV with the supercell's settings. Unless it is said below, a deep level stays put while those edges move, so its depth changes by that edge's shift.", "The level (+1/0) is shallow: no deeper state of its electron was found by a search that began in PBEsol, and a hydrogen-like model with a calculated band mass of 0.31 free-electron masses binds it by roughly 0.015 eV.", "At a charge of +1, it has 5 As at 2.67 to 2.80 Å and 4 Al at 3.27 to 3.61 Å, where Ca had 6 As at 2.95 to 3.17 Å and 4 Al at 3.46 Å (of which 1 As is now 3.52 Å away), and lies 0.3 Å off the site.", "These energies put the crystal 5 meV per atom above its competing phases of other formulas, which is within the functional's error, so it is taken as level with them, which narrows the chemical potentials' range or fixes them.", "At a charge of −1 the extra electrons spread widely from each of the search's usual starting structures that settled in PBEsol, whose conduction band lies too low. So four distorted starting structures were relaxed again at a k-point where that band lies 0.07 eV higher. None gave a settled structure with those electrons localised in the gap. A DX centre isn't ruled out.", "With the Fermi level at the valence-band top, the formation energy is 3.38 eV at a charge of −1. By these runs that charge is never stable, and in a larger cell the defect may not keep it.", "The remaining notes are on the crystal's structure and ground state.", "At its size, the gap in r²SCAN+rVV10 is typically 20 to 40% too narrow, by our tests, and can be under half the real one."], "on_the_method": {"known_error": "This sort of defect wasn't checked systematically, but donors' levels deeper than 0.1 eV were 0.4 eV from measured ones on average, and anion vacancies' 0.6 eV; formation energies were 0.5 eV off for Schottky and Frenkel pairs, nearly all in halides, and a like calculation of neutral oxygen vacancies was 0.8 eV off."}}, "run_times": {"this_property": ["Our DFT code, r²SCAN single point, 2 runs (9 atoms): 9 s (48 k-points) and 16 s (160 k-points) on 4 vCPUs (AMD EPYC).", "Our DFT code, r²SCAN single point with band energies (9 atoms, 96 k-points, bands at 178 k-points): 15 s on 16 vCPUs (AMD EPYC).", "Our DFT code, r²SCAN single point with band energies, 2 runs (9 atoms, 96 k-points): 19 s (bands at 32 k-points) and 19 s (bands at 26 k-points) on 4 vCPUs (AMD EPYC).", "Our DFT code, HSE06 single point with band energies (9 atoms, 80 k-points, bands at 2 k-points): 2.4 min on 16 vCPUs (AMD EPYC).", "Our DFT code, r²SCAN single point with band energies (9 atoms, 80 k-points, bands at 4 k-points): 10 s on 4 vCPUs (AMD EPYC).", "Our DFT code, r²SCAN DFPT Γ-point phonons, permittivity and Born charges with their ground state (9 atoms, 160 k-points, further k-points of its own for the field's response): 95 s on 16 vCPUs (AMD EPYC).", "pydefect, finite-size charge corrections, 10 runs: 2 s each on 4 vCPUs (Intel Xeon), summing to 20 s.", "Its runs, timed or not, include those on the perfect crystal, and any on an element, but not those behind its hull of competing phases."]}}